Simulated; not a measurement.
{"formula": "ZnP2", "space_group": "P2_1/c", "property": "surface energy and band edges", "of": {"face": "(0 0 1)", "termination": "ZnP, with ZnP at 0.85 Å and P at 1.09 Å beneath it as cut"}, "method": {"name": "r²SCAN on a slab, with HSE06 for the band edges that are marked so", "program": "dft", "known_error": "In our tests on ten faces, ionisation energies were on average 0.4 eV off in HSE06 and 0.8 in r²SCAN, and up to 1.1 and 1.7 too low (MgO), and seven faces' affinities 0.3 and 0.4 eV off on average, and up to 0.9 and 1.2; the surface energy is untested."}, "notes": ["The cut breaks 9.4 Zn–P (2.33 to 2.42 Å) and 3.1 P–P (2.21 Å) bonds per nm², for the two new faces together.", "The slab is bare and stoichiometric. A learned potential (PET-OMat) chose its cut and starting positions, from which r²SCAN relaxed it, with its middle held. A reconstruction may have been missed."], "caution": "Some of these results are doubtful; see the notes after them.", "values": {"surface_energy_J_per_m2": 0.8, "ionisation_energy_eV": 4.82, "electron_affinity_eV": 3.86, "ionisation_energy_hse06_eV": 5.06, "electron_affinity_hse06_eV": 3.62, "gap_at_face_eV": 0.97, "tensile_surface_stress_averaged_over_directions_N_per_m": 2.3, "outer_atoms_move_out_from_slab_middle_A": {"P": -0.43, "Zn": -0.86}}, "structure": {"cell": {"a": 8.811, "b": 7.264, "c": 7.534, "beta": 102.35}, "sites": [["Zn", "4e", 0.082, 0.2472, 0.3945], ["Zn", "4e", 0.3923, 0.5962, 0.2244], ["P", "4e", 0.0766, 0.7439, 0.8949], ["P", "4e", 0.2351, 0.5191, 0.4401], ["P", "4e", 0.242, 0.5157, 0.9283], ["P", "4e", 0.3756, 0.573, 0.7166]], "relaxed_in": "r²SCAN", "starting_structure": "a calculated one from the Materials Project", "slab": {"atoms": 72, "thickness_A": 22.1, "surface_cell": {"a": 7.26, "b": 8.81, "gamma": 90.0}}}, "ground_state": {"method": "r²SCAN", "program": "dft", "energy_above_hull_meV_per_atom": 0, "magnetic_order": "none"}, "notes_on_the_results": {"notes": ["Relaxing forms new Zn–P bonds of 2.36 Å in place of severed ones.", "It moves Zn atoms by up to 1.5 Å, so the values are of a face that has rearranged, and may no longer end as it was cut.", "Another cut of this face gives 0.82 J/m².", "The remaining notes are on the crystal's structure and ground state.", "At its size, the gap in r²SCAN is typically 20 to 40% too narrow, by our tests, and can be under half the real one."]}, "run_times": {"this_property": ["The learned potential PET-OMat, first guess at the structure, which DFT may not use (24 atoms): 8 s on 4 vCPUs (Intel Xeon).", "The learned potential PET-OMat, screening and relaxations of candidate slabs, 4 runs: from 77 s (at most 128 atoms, 1 face) to 8.4 min (at most 128 atoms, 14 faces) on 16 vCPUs (AMD EPYC), summing to 14 min.", "r²SCAN relaxation in a fixed cell, 8 runs (cell with vacuum): from 54 s (48 atoms, 6 k-points, 4 steps) to 6.7 min (72 atoms, 12 k-points, 4 steps) on 16 vCPUs, summing to 22 min.", "r²SCAN single point, 15 runs: from 7 s (24 atoms, 4×4×4 k-mesh) to 2.8 min (72 atoms, 16 k-points, cell with vacuum) on 16 vCPUs, summing to 13 min.", "r²SCAN single point with band energies, 4 runs (72 atoms, cell with vacuum): from 89 s to 3.8 min (both of those: 16 k-points, bands at 16 k-points) on 16 vCPUs (AMD EPYC), summing to 9.6 min.", "r²SCAN single point with band energies, 2 runs (24 atoms, bands at 1 k-point): 13 s (36 k-points) and 14 s (40 k-points) on 4 vCPUs (AMD EPYC).", "HSE06 single point with band energies (24 atoms, 36 k-points, bands at 1 k-point): 2.5 min on 32 vCPUs (AMD EPYC).", "HSE06 single point, 4 runs (48 atoms, cell with vacuum): from 13 min (6 k-points) to 25 min (9 k-points) on 16 vCPUs (AMD EPYC), summing to 75 min.", "Together these used 37 vCPU-hours.", "These runs were for 4 cuts of its faces together."]}}